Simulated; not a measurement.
{"formula": "ScPaGe2O8", "space_group": "I-4m2", "property": "refractive index and optical absorption", "method": {"name": "r²SCAN with spin–orbit coupling, by independent particles, with the shift that would give HSE06's gap without the coupling, and without excitons, local fields or phonons", "program": "dft", "known_error": "In our tests it missed 15 measured gaps of compounds of Tl, Pb or Bi by 0.4 eV on average, mostly too low, and eight refractive indices were 4% too high."}, "notes": ["Each transition is smeared by 0.1 eV, which limits how well an onset is placed.", "r²SCAN misplaces the f levels of Pa, so the transitions from or to them are unreliable.", "The remaining notes are on the crystal's structure and ground state.", "Few compounds of Pa have been made, so a missing competing phase is likelier than usual.", "Where empty 5f levels set the gap, that in r²SCAN can be far narrower than a hybrid functional's, and we haven't tested it against measurement.", "With spin–orbit coupling a gap in r²SCAN is usually too narrow, so it needn't be nearer the real one than the gap without."], "values": {"refractive_index_at_long_wavelengths": 1.96, "electronic_permittivity": 3.82, "refractive_index_at_589_nm": 1.99, "refractive_index_at_589_nm_by_polarisation": {"across c": 1.97, "along c": 2.04}, "birefringence_at_long_wavelengths": 0.062, "birefringence_at_589_nm": 0.065, "abbe_number": 35, "onset_of_direct_absorption_at_1_per_μm_eV": 4.83, "onset_above_band_gap_eV": 0.09, "onset_of_direct_absorption_at_10_per_μm_eV": 5.07, "direct_absorption_at_589_nm_per_μm": 0, "efficiency_of_an_ideal_solar_cell_0.5_μm_thick_by_direct_absorption_percent": 0.0}, "structure": {"cell": {"a": 6.847, "c": 6.383}, "sites": [["Sc", "2a", 0, 0, 0], ["Pa", "2c", 0, 0.5, 0.25], ["Ge", "2b", 0, 0, 0.5], ["Ge", "2d", 0, 0.5, 0.75], ["O", "8i", 0.1853, 0, 0.6864], ["O", "8i", 0.3099, 0, 0.0651]], "relaxed_in": "r²SCAN", "starting_structure": "a calculated one from the Alexandria database"}, "ground_state": {"method": "r²SCAN", "program": "dft", "energy_above_hull_meV_per_atom": 41, "magnetic_order": "none"}, "notes_on_the_results": {"notes": ["Every transition is moved up by 1.44 eV, which without the coupling would make the least direct gap 5.12 eV, as in HSE06. The coupling narrows r²SCAN's least direct gap by 0.34 eV, to 3.34 eV, which the shift makes 4.78 eV. It narrows r²SCAN's band gap by 0.37 eV, and the same change turns the 5.11 eV in HSE06 into 4.74 eV.", "The polarisations' onsets lie close together: their spread, from where one reaches 1 per μm to where all do, is 0.01 eV.", "Up to 12 eV, the mean ε₂, smoothed by 0.1 eV, has peaks of 4.7 at 8.0 eV and 4.3 at 9.2 eV.", "Without the coupling, by the same functional and shift, absorption would reach 1 per μm at 5.12 eV, which is 0.01 eV above its band gap of 5.11 eV; the index at 589 nm would be 2.00; the Abbe number would be 34.8; a film's efficiency would be 0.0%."]}, "run_times": {"this_property": ["r²SCAN single point (12 atoms, 4×4×4 k-mesh): 15 s on 4 vCPUs (Intel Xeon).", "HSE06 single point with band energies (12 atoms, 32 k-points, bands at 2 k-points): 25 s on 16 vCPUs (Intel Xeon).", "r²SCAN+SOC single point with band energies (12 atoms, 4×4×4 k-mesh, with a search for the band edges over many further k-points): 11 s on 16 vCPUs (Intel Xeon).", "r²SCAN+SOC single point with independent-particle optics (12 atoms, 5×5×5 k-mesh, 25×25×25 k-mesh for the optics, 102 empty bands): 27 min on 32 vCPUs (Intel Xeon).", "r²SCAN single point with independent-particle optics (12 atoms, 5×5×5 k-mesh, 25×25×25 k-mesh for the optics, 101 bands): 3.1 min on 16 vCPUs (Intel Xeon).", "r²SCAN single point with independent-particle optics (12 atoms, 5×5×5 k-mesh, 101 bands, k·p interpolation between the k-points): 77 s on 4 vCPUs (Intel Xeon).", "Together these used 16 vCPU-hours."]}}